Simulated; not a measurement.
{"series": "SiH4* + Br* → SiH3* + HBr* on Mo₃Si(110)", "what_changes": "the layer that covers the face", "about": "These values are gathered from the members' own records, and the series may have further members that aren't given here. A pair of members is compared in the methods that have both. The methods disagree on it if two put it in opposite orders, each by more than any stated margin, and it's otherwise too close to tell if one is within that margin. Signs are counted likewise. A percentage is null where the mean size is within the margin. Agreement between methods doesn't show that they're right.", "quantities": [{"quantity": "the top above the reactants, in eV", "methods_and_checks": ["Plane-wave PAW DFT. rev-vdW-DF2 made the structures and vibrations, from starts that learned potentials proposed, and r²SCAN+rVV10, optB88-vdW and RPBE are single points on those structures. optB88-vdW is close kin to rev-vdW-DF2, so their agreement shows little. RPBE has no dispersion, so it binds large fragments too weakly, to the slab and to each other. A star marks what is adsorbed. Energies are electronic, with no zero-point energy unless they say so. PET-MAD ran with D3 dispersion. A covered cell keeps its whole layer, and no barrier to getting through that is counted. Against 15 barriers of small molecules on Ru, Rh, Ir and NiAl, derived from measurements (three are those of functionals that match molecular beams, one of them RPBE), the mean absolute error was 0.41 eV (46% of the mean size) in rev-vdW-DF2, 0.50 (55%) in r²SCAN+rVV10, 0.35 (39%) in optB88-vdW and 0.16 (18%) in RPBE. On average rev-vdW-DF2 put the 7 from the gas 0.56 eV (77%) too low, the 5 splittings on the surface 0.29 eV (31%) too low and the 3 recombinations 0.28 eV (22%) too high. In rev-vdW-DF2, 29 differences between them of over 0.2 eV (0.87 on average) were 58% off, and 86% had the right sign. So rev-vdW-DF2 missed our pass mark (0.2 eV and 25%, with differences under 50% off and 85% right in sign). RPBE met it. Trends between faces are barely tested. No measured case had a halogen, a precursor or a large ligand, or was on Mo or a silicide. That check is of clean faces. Among spectators only two values were checked, water's binding among O on Ru and CO's barrier to burning among O on Rh (with 0.44 of a layer, against the measured 0.5), and the mean absolute error was 0.18 eV (20% of the mean size) in rev-vdW-DF2, 0.33 (37%) in r²SCAN+rVV10, 0.18 (21%) in optB88-vdW and 0.27 (30%) in RPBE. These are too few for a pass."], "members": [{"member": "none", "rev-vdW-DF2": 1.42, "r²SCAN+rVV10": 1.56, "optB88-vdW": 1.4, "RPBE": 1.3}, {"member": "Br*, 10 in the cell, or 7.4 a nm²", "note": "On the lowest proposed path DFT couldn't converge this step's saddle, so the barrier is only an estimate, which may be too high or too low. Its own record lists doubts. ", "rev-vdW-DF2": 3.27, "r²SCAN+rVV10": 3.53, "optB88-vdW": 3.59, "RPBE": 4.14}], "agreement": {"margin": 0.05, "all methods but RPBE": {"on_each_member's_sign": {"agree": 2, "disagree": 0}, "on_each_pair's_order": {"agree": 1, "disagree": 0}}, "all methods": {"on_each_member's_sign": {"agree": 2, "disagree": 0}, "on_each_pair's_order": {"agree": 1, "disagree": 0}}, "r²SCAN+rVV10 against rev-vdW-DF2": {"on_each_member's_sign": {"agree": 2, "disagree": 0}, "on_each_pair's_order": {"agree": 1, "disagree": 0}, "mean_difference": 0.2, "mean_absolute_difference_as_percent_of_the_mean_size": 8.5, "mean_absolute_difference_in_changes_between_members_as_percent_of_their_mean_size": 6.5}, "optB88-vdW against rev-vdW-DF2": {"on_each_member's_sign": {"agree": 2, "disagree": 0}, "on_each_pair's_order": {"agree": 1, "disagree": 0}, "mean_difference": 0.15, "mean_absolute_difference_as_percent_of_the_mean_size": 7.2, "mean_absolute_difference_in_changes_between_members_as_percent_of_their_mean_size": 18.4}, "RPBE against rev-vdW-DF2": {"on_each_member's_sign": {"agree": 2, "disagree": 0}, "on_each_pair's_order": {"agree": 1, "disagree": 0}, "mean_difference": 0.375, "mean_absolute_difference_as_percent_of_the_mean_size": 21.1, "mean_absolute_difference_in_changes_between_members_as_percent_of_their_mean_size": 53.5}}}]}